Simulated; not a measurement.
{"formula": "Cd2TeS", "space_group": "R3m", "property": "lattice thermal conductivity", "of": {"temperature_K": 600}, "method": {"name": "the phonons' Boltzmann equation with three-phonon, four-phonon and isotope scattering, and wave-like tunnelling between branches, on forces from r²SCAN+rVV10", "program": "The DFT code, phono3py 4.13 and FourPhonon 1.3, with our own scripts for the force constants", "known_error": "In our tests near 300 K, some in PBEsol, crystals that were too anharmonic for this method or had imaginary modes came out at 0.3 to 4 times the measured value."}, "notes": ["Te and S are ordered here on sites with like surroundings, over which a real sample may mix them at random. The conductivity is the ordered model's. Scattering by disorder is left out, so the disordered alloy's may be several times lower, above all where it mixes unlike masses.", "An element's sites are numbered in the order in which the structure lists them.", "Wavevectors q are in the reciprocal axes of the conventional cell.", "The values leave out spin–orbit coupling.", "The remaining notes are on the crystal's structure and ground state.", "The ground state's two gaps alone don't show whether spin–orbit coupling has inverted the bands.", "With spin–orbit coupling a gap in r²SCAN+rVV10 is usually too narrow, unless the bands are inverted, so it needn't be nearer the real one than the gap without."], "caution": "Some of these results are doubtful; see the notes after them.", "values": {"conductivity_W_per_m_K": null}, "structure": {"cell": {"a": 4.365, "c": 21.5}, "sites": [["Cd", "3a", 0, 0, 0], ["Cd", "3a", 0, 0, 0.4827], ["Te", "3a", 0, 0, 0.6138], ["S", "3a", 0, 0, 0.1175]], "relaxed_in": "r²SCAN+rVV10", "starting_structure": "a calculated one from the Alexandria database"}, "ground_state": {"method": "r²SCAN+rVV10", "program": "dft", "energy_above_hull_meV_per_atom": 52, "magnetic_order": "none"}, "notes_on_the_results": {"notes": ["The conductivity isn't settled, since in displacements as large as thermal motion's at 600 K the cubic forces are 33.1% of the harmonic ones, and we trust force constants of the lattice at rest only up to 30%. Its phonons' widths are on average 6.3% of their frequencies. The fitted force constants give no imaginary phonon.", "The solution itself came to 1.42 W/(m K), as a mean over directions. That and the figures below may be far off, and count as no values. In our tests, crystals that were too anharmonic mostly came out at 0.4 to 0.9 times their measured conductivities, but CuI at 4 times. The force constants were fitted to the forces in 150 randomly displaced supercells, with Born charges found by perturbation theory with r²SCAN.", "By direction, the solution came to 1.47 W/(m K) in the plane of a and b, and 1.30 along c.", "The heat capacity is 1.38 MJ/(m³ K). In displacements as large as classical thermal motion's, the cubic forces are 33% of the harmonic ones. The strongest bonds set that figure, which says little of a loosely held atom. Over all the modes, most of which carry little heat, the phonons' widths are on average 6.3% of their frequencies, and would be 3.3% without four-phonon scattering. Four-phonon collisions make 46% of the scattering of those that carry the heat.", "Half of the heat is carried by phonons below 27 cm⁻¹, and nine tenths below 77, in a spectrum that reaches 288 and whose widest gap runs from 170 to 208. Half is carried by free paths of over 19 nm, in modes that hold 1.3% of the heat capacity. Half is carried by phonons that are faster than 1.6 km/s, and half by those that live longer than 12 ps. These medians follow whichever modes still carry the heat, so more scattering can raise them.", "By frequency, in steps of 20 cm⁻¹ from zero, the shares of the heat are 31, 35, 19, 5, 4 and 3%, with 3% above 120. By branch, counted from the lowest at each wavevector, the first 6 carry 24, 31, 16, 8, 17 and 2%, and the other 6 together 2%.", "These are the 8 modes with the largest shares of the heat on this mesh of 3,249 wavevectors, each with its number of equivalent wavevectors, its frequency, speed and lifetime, and their joint share: branch 3 at q = (1/19, 0, 0), ×6, 17 cm⁻¹, 3.7 km/s, 36 ps, 4.0%; branch 1 at q = (1/19, 0, 0), ×6, 7 cm⁻¹, 1.8 km/s, 120 ps, 3.3%; branch 2 at q = (1/19, 0, 0), ×6, 8 cm⁻¹, 1.7 km/s, 140 ps, 3.3%; branch 3 at q = (0, 0, 1/3), ×2, 21 cm⁻¹, 4.0 km/s, 38 ps, 2.1%; branch 2 at q = (1/19, 1/19, 1/3), ×12, 16 cm⁻¹, 1.9 km/s, 46 ps, 2.0%; branch 2 at q = (0, 1/19, 1/3), ×6, 15 cm⁻¹, 2.2 km/s, 49 ps, 1.9%; branch 1 at q = (1/19, 1/19, 1/3), ×12, 16 cm⁻¹, 1.8 km/s, 37 ps, 1.6%; branch 2 at q = (1/19, 0, 1/3), ×6, 12 cm⁻¹, 1.6 km/s, 69 ps, 1.5%. The modes nearest Γ also stand for the longer waves that the mesh misses, so their shares, and those of the lowest frequencies, depend on the mesh. The four-phonon rates are sampled at random, so the lifetime and share of a mode that is scattered mostly that way can be far off.", "It would be 110% higher without four-phonon scattering, the same with one isotope of each element, and 2% lower by relaxation times, which treat every collision as resisting the flow. The rise without four-phonon scattering is more than those collisions' share suggests, partly since it rests on modes with little other scattering, which are sampled coarsely. Tunnelling between modes gives 7% of it, or 0.09 W/(m K), which is left out of the shares of the heat above. Our own correction for the longest sound waves, which phono3py's mesh samples poorly, gives 9% of the conductivity. In grains of 100 nm, whose walls scatter every phonon, it is 1.07 W/(m K), or 75% as much. That includes 0.09 W/(m K) of tunnelling, which was calculated again with the walls' scattering added to the modes' widths. Of the heat in those grains, tunnelling aside, half is carried below 34 cm⁻¹ and nine tenths below 89, and the lowest three branches carry 63%. With tunnelling, the conductivity within such a grain is 1.15 W/(m K) along a, 1.15 along b and 0.91 along c. Tunnelling isn't calculated again for the mean values without four-phonon scattering and with one isotope of each element, but is held at 0.09 W/(m K).", "By the fitted force constants, the lowest optical mode at Γ is 31 cm⁻¹, moving the atoms mostly perpendicular to c, with 72% of its kinetic energy on Cd (52% on Cd2 and 20% on Cd1), 18% on Te and 10% on S; and the lowest mode of the waves that double the cell, at q = (0, 0, 3/2), is 21 cm⁻¹, moving the atoms mostly perpendicular to c, with 55% of its kinetic energy on Cd (43% on Cd1 and 12% on Cd2) and 42% on Te. Under 40 cm⁻¹ the fit can be off by tens of cm⁻¹, and can hide a weak instability. A mode can be low because its atoms are heavy, so these shares needn't show which atom is held most loosely.", "At 600 K its phonons are strongly damped. Heat then also shifts their frequencies, which is left out, and can change the value by a third or more.", "A separate calculation of its harmonic spectrum, by frozen waves, found no imaginary mode at its own wavevectors.", "The remaining notes are on the crystal's structure and ground state.", "Another structure of this formula, one from Alexandria in space group I-42d, lies 33 meV per atom below the crystal.", "In r²SCAN+rVV10, a gap as narrow as this crystal's is often half the real one, or less."]}, "run_times": {"this_property": ["Drawing of randomly displaced supercells: 1 s on 4 vCPUs (AMD EPYC).", "r²SCAN+rVV10 single point, 154 runs: from 9 s (16 atoms, 3×3×3 k-mesh) to 61 s (32 atoms, 60 k-points) on 16 vCPUs, summing to 53 min.", "r²SCAN DFPT permittivity and Born charges with their ground state (4 atoms, 392 k-points, further k-points of its own for the field's response): 26 s on 16 vCPUs (AMD EPYC).", "phono3py and FourPhonon, phonon Boltzmann transport with three-phonon scattering and randomly sampled four-phonon processes, after a fit of force constants to given forces (4 atoms, 3,249 three-phonon q-points): 2.4 min on 16 vCPUs (AMD EPYC).", "Together these used 15 vCPU-hours."]}}